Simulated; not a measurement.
{"formula": "Cr2TiTe6", "space_group": "C2/m", "property": "surface energy and work function", "of": {"face": "(4 0 -1)", "termination": "Te, with Te at 0.95 Å, Cr at 1.87 Å, Te at 2.06 Å and Ti at 2.91 Å beneath it as cut"}, "method": {"name": "r²SCAN+rVV10 on a slab", "program": "dft", "known_error": "In our r²SCAN tests on four faces of Fe and Ni, work functions were 0.25 to 1.0 eV too low, and Fe's mean surface energy matched measurement; other magnets' are untested."}, "notes": ["The slab was started in the crystal's magnetic order, and no other was tried at the face.", "The surface stress is rough: in our test on one face of a metal, it went from 0.8 to 1.9 N/m with the mesh and the thickness.", "Layers, chains or molecules can stay where the learned potential left them, with forces under the limit, so the outer atoms' moves are unsure.", "The moments are sizes, for each element's outermost atoms, however deep those lie. Each is within a sphere whose radius is about 0.4 of its atom's shortest bond, so a change in that bond at the face changes the value by that alone.", "The cut isn't flat, but goes round some atoms.", "The cut breaks 2.7 Cr–Te (2.70 Å) bonds per nm², for the two new faces together.", "The slab is bare and stoichiometric. A learned potential (PET-OMat) chose its cut and starting positions, from which r²SCAN+rVV10 relaxed it. A reconstruction may have been missed, and no other thickness was tried.", "The values leave out spin–orbit coupling.", "The remaining notes are on the crystal's structure and ground state.", "r²SCAN+rVV10 can give a metal moments that are too large, or that the real one lacks, and can choose the wrong order."], "structure": {"cell": {"a": 13.484, "b": 3.772, "c": 10.883, "beta": 118.06}, "sites": [["Cr", "4i", 0.3402, 0, 0.6754], ["Ti", "2a", 0, 0, 0], ["Te", "4i", -0.0013, 0, 0.253], ["Te", "4i", 0.3242, 0, 0.4187], ["Te", "4i", 0.3319, 0, 0.9191]], "relaxed_in": "r²SCAN+rVV10", "starting_structure": "a calculated one from the Alexandria database", "slab": {"atoms": 36, "thickness_A": 13.3, "surface_cell": {"a": 3.77, "b": 19.61, "gamma": 84.5}}}, "values": {"surface_energy_J_per_m2": 0.41, "work_function_eV": 5.38, "tensile_surface_stress_averaged_over_directions_N_per_m": 0.4, "outer_atoms_move_out_from_slab_middle_A": {"Te": -0.56}, "moment_within_spheres_of_topmost_atoms_μB": {"Cr": 2.88}, "their_moment_within_spheres_in_the_crystal_μB": {"Cr": 2.97}}, "ground_state": {"method": "r²SCAN+rVV10", "program": "dft", "energy_above_hull_meV_per_atom": 22, "magnetic_order": "ferromagnetic"}, "run_times": {"this_property": ["The learned potential PET-OMat, first guess at the structure, which DFT may not use (9 atoms): 12 s on 4 vCPUs (AMD EPYC).", "The learned potential PET-OMat, screening and relaxations of candidate slabs, 2 runs (at most 96 atoms): 98 s (1 face) and 3.0 min (16 faces) on 16 vCPUs (AMD EPYC).", "r²SCAN+rVV10 relaxation in a fixed cell, 2 runs (spin-polarised, cell with vacuum): 1.7 min (18 atoms, 40 k-points, 4 steps) and 3.5 min (36 atoms, 20 k-points, 6 steps) on 16 vCPUs (Intel Xeon).", "r²SCAN+rVV10 single point, 4 runs (spin-polarised): from 43 s (9 atoms, 900 k-points) to 2.6 min (36 atoms, 45 k-points, cell with vacuum) on 16 vCPUs, summing to 6.5 min.", "Together these used 4.4 vCPU-hours.", "These runs were for 2 cuts of its faces together."]}}